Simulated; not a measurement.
{"formula": "KSr(BH4)3", "space_group": "Pna2_1", "property": "second-order optical susceptibility", "method": {"name": "r²SCAN perturbation theory to third order, for the electrons at low frequency with the ions held", "program": "The DFT code, with our own scripts for the figures over directions", "known_error": "In our tests on 17 crystals with gaps over 1.5 eV in r²SCAN, a main entry was typically 15% from the one measured with infrared light and at worst 3 times it, in NaNO₂, and small entries were far rougher."}, "notes": ["The response has local fields but no excitons, and keeps r²SCAN's own gap, which is about 6.6 eV on its k-mesh, though a mesh can miss the band edges.", "d is half of χ⁽²⁾, in Voigt's notation with x, y and z along a, b and c. Symmetry, and Kleinman's at low frequency, gives the entries that aren't listed, and all change sign in the inverted crystal.", "A powder's d is Kurtz and Perry's root mean square over orientations, which ignores phase matching. The largest d is a size, without its sign.", "Miller's ratio is the powder's d over the cube of the mean linear susceptibility.", "The groups that contain hydrogen are held in one orientation here. In a real crystal such groups often turn or are disordered, which can average their share of the effect away.", "The remaining notes are on the crystal's structure and ground state.", "The gap in r²SCAN is typically 20 to 30% too narrow, by our tests."], "caution": "The crystal's structure or ground state is in some doubt; see the notes after the results.", "structure": {"cell": {"a": 8.133, "b": 8.059, "c": 11.247}, "sites": [["K", "4a", 0.025, 0.0084, -0.0176], ["Sr", "4a", 0.0312, 0.4959, 0.2523], ["B", "4a", 0.0594, 0.3961, 0.5138], ["B", "4a", 0.1522, 0.8282, 0.7066], ["B", "4a", 0.2536, 0.7823, 0.3169], ["H", "4a", 0.0004, 0.7059, 0.0811], ["H", "4a", 0.0509, 0.5163, -0.0248], ["H", "4a", 0.0111, 0.8015, 0.6759], ["H", "4a", 0.2077, 0.7433, 0.2178], ["H", "4a", 0.1811, 0.7066, 0.395], ["H", "4a", 0.1525, 0.9516, 0.7691], ["H", "4a", 0.1329, 0.3231, 0.435], ["H", "4a", 0.1565, 0.483, 0.5687], ["H", "4a", 0.1005, 0.2495, 0.8249], ["H", "4a", 0.2312, 0.9313, 0.3293], ["H", "4a", 0.2627, 0.3525, 0.1186], ["H", "4a", 0.2904, 0.2116, 0.262]], "relaxed_in": "r²SCAN", "starting_structure": "a calculated one from the Materials Project"}, "values": {"powder_d_pm_per_V": 0.05, "largest_d_with_pump_and_harmonic_polarised_alike_pm_per_V": 0.08, "light_polarised_for_that_d": "at θ = 58° from z and φ = 0° from x", "d_pm_per_V": {"d31": -0.07, "d33": 0.04, "d32": 0.01}, "refractive_indices_for_light_polarised": {"along a": 1.572, "along b": 1.575, "along c": 1.569}, "miller_ratio_pm_per_V": 0.014}, "ground_state": {"method": "r²SCAN", "program": "dft", "energy_above_hull_meV_per_atom": 0, "magnetic_order": "none"}, "notes_on_the_results": {"notes": ["The remaining notes are on the crystal's structure and ground state.", "The crystal's relaxation moved far from the starting structure."]}, "run_times": {"this_property": ["r²SCAN DFPT Raman tensors and χ⁽²⁾ with their ground state (68 atoms, 2×2×2 k-mesh, 18-point k-mesh for the density and further k-points of its own for the field's response): 84 s on 16 vCPUs (AMD EPYC)."]}}